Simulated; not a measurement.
{"formula": "GeSe", "space_group": "P6_3mc", "property": "phonon spectrum", "method": {"name": "harmonic phonons by finite displacements in r²SCAN+rVV10", "program": "The DFT code for the forces and phonopy 4.13 for the interpolation, with our own scripts for the force constants and sums", "known_error": "In our tests on crystals that r²SCAN makes metals without moments, the entropy at 298 K was typically 2% from the measured one and at worst 13% too low (13 crystals), the highest optical frequency at Γ, without any longitudinal shift, typically 4% and at worst 14% (14), and the zone's boundary wasn't tested."}, "notes": ["The force constants are from frozen waves at 4 distinct wavevectors, on a superlattice that is at least 7 Å across. The softest waves were calculated again with more k-points.", "The band gap in r²SCAN+rVV10 is too small for Born charges, so the LO–TO splitting is left out near Γ, and the top of each band of modes may be too low. So may the highest frequency, and any gap between the bands may be too wide or not be real.", "The sums over the modes are given whether or not the crystal survives to each temperature, and leave out anharmonicity and thermal expansion.", "The k-points can move a metal's low modes far: in our tests a denser mesh raised one by half in one metal, and made a large imaginary one real in another.", "An instability that the Fermi surface causes between the calculated wavevectors could be missed, as could a weak one to a uniform strain.", "The Debye temperature is that of a Debye spectrum with the same mean frequency, and can lie far from the usual one, which rests on the sound waves.", "The dispersion's lines are in the reciprocal axes of the conventional cell, and run from Γ up to the wave that doubles the primitive cell. A point with * is interpolated, which is least sure for the lowest branches, and can make a real mode imaginary. On a superlattice under 10 Å across, a low mode with * can be off by half or more, as one was in our test of HfVGe. Without the LO–TO splitting, its longitudinal modes may be too low at ζ = 0, and any interpolated point is less sure."], "caution": "Some of these results are doubtful; see the notes after them.", "structure": {"cell": {"a": 3.753, "c": 15.551}, "sites": [["Ge", "2a", 0, 0, 0], ["Ge", "2b", "1/3", "2/3", 0.1247], ["Se", "2b", "1/3", "2/3", 0.414], ["Se", "2b", "1/3", "2/3", 0.7108]], "relaxed_in": "r²SCAN+rVV10", "starting_structure": "a calculated one from the Open Quantum Materials Database"}, "values": {"has_imaginary_modes": false, "highest_frequency_cm-1": 259, "optical_frequencies_at_gamma_cm-1": [20, 20, 36, 68, 68, 69, 69, 82, 90, 162, 162, 164, 164, 168, 168, 170, 170, 242, 244, 259, 259], "frequencies_at_zone_boundary_cm-1": {"A": [14, 14, 14, 14, 24, 24, 69, 69, 69, 69, 87, 87, 163, 163, 163, 163, 169, 169, 169, 169, 243, 243, 259, 259], "M": [78, 79, 81, 84, 95, 96, 102, 106, 111, 114, 124, 125, 149, 149, 152, 154, 175, 177, 188, 188, 220, 223, 230, 231], "L": [80, 80, 81, 81, 96, 96, 104, 104, 113, 113, 125, 125, 149, 149, 153, 153, 176, 176, 188, 188, 222, 222, 230, 230]}, "dispersion_cm-1": {"(ζ, 0, 0)": {"ζ = 0": [0, 0, 0, 20, 20, 36, 68, 68, 69, 69, 82, 90, 162, 162, 164, 164, 168, 168, 170, 170, 242, 244, 259, 259], "ζ = 1/8*": [9, 33, 34, 40, 51, 54, 69, 71, 82, 82, 83, 85, 160, 163, 166, 168, 168, 170, 177, 177, 237, 239, 251, 252], "ζ = 1/4*": [36, 42, 62, 65, 67, 72, 74, 76, 103, 105, 106, 108, 156, 158, 161, 164, 179, 180, 190, 191, 226, 228, 235, 236], "ζ = 3/8*": [64, 69, 75, 77, 81, 85, 88, 90, 114, 118, 126, 130, 150, 153, 155, 158, 179, 180, 191, 192, 219, 221, 229, 230], "ζ = 1/2": [78, 79, 81, 84, 95, 96, 102, 106, 111, 114, 124, 125, 149, 149, 152, 154, 175, 177, 188, 188, 220, 223, 230, 231]}, "(ζ, ζ, 0)": {"ζ = 0": [0, 0, 0, 20, 20, 36, 68, 68, 69, 69, 82, 90, 162, 162, 164, 164, 168, 168, 170, 170, 242, 244, 259, 259], "ζ = 1/6*": [44, 46, 66, 70, 79, 81, 82, 84, 106, 107, 109, 110, 156, 158, 163, 164, 182, 182, 194, 195, 222, 224, 227, 228], "ζ = 1/4*": [72, 74, 75, 76, 98, 101, 107, 108, 115, 116, 120, 122, 161, 161, 166, 166, 183, 184, 198, 198, 208, 210, 210, 211], "ζ = 1/3*": [85, 85, 86, 86, 93, 93, 93, 94, 134, 135, 135, 136, 167, 168, 169, 169, 190, 190, 190, 191, 198, 198, 203, 203], "ζ = 1/2": [78, 79, 81, 84, 95, 96, 102, 106, 111, 114, 124, 125, 149, 149, 152, 154, 175, 177, 188, 188, 220, 223, 230, 231]}, "(0, 0, ζ)": {"ζ = 0": [0, 0, 0, 20, 20, 36, 68, 68, 69, 69, 82, 90, 162, 162, 164, 164, 168, 168, 170, 170, 242, 244, 259, 259], "ζ = 1/8*": [4, 4, 6, 20, 20, 35, 68, 68, 69, 69, 83, 90, 162, 162, 164, 164, 168, 168, 170, 170, 242, 244, 259, 259], "ζ = 1/4*": [8, 8, 13, 19, 19, 33, 68, 68, 69, 69, 84, 89, 162, 162, 164, 164, 169, 169, 170, 170, 242, 244, 259, 259], "ζ = 3/8*": [11, 11, 17, 17, 19, 29, 68, 68, 69, 69, 85, 88, 163, 163, 164, 164, 169, 169, 170, 170, 243, 244, 259, 259], "ζ = 1/2": [14, 14, 14, 14, 24, 24, 69, 69, 69, 69, 87, 87, 163, 163, 163, 163, 169, 169, 169, 169, 243, 243, 259, 259]}}, "density_of_states": {"bin_width_cm-1": 20, "percent_of_modes": [1, 2, 3, 13, 14, 11, 5, 8, 13, 12, 6, 8, 2]}, "mean_frequency_cm-1": 138, "mean_frequency_by_element_cm-1": {"Ge": 141, "Se": 136}, "debye_temperature_of_the_mean_frequency_K": 266, "widest_gap_cm-1": 13, "branch_groups": [{"branches": 12, "range_cm-1": [0, 136], "kinetic_energy_percent": {"Se": 52, "Ge": 48}}, {"branches": 12, "range_cm-1": [149, 259], "kinetic_energy_percent": {"Ge": 52, "Se": 48}}], "zero_point_energy_meV_per_atom": 25.8, "vibrational_free_energy_meV_per_atom": {"50 K": 25, "100 K": 20, "200 K": -3, "298 K": -38, "600 K": -187, "1000 K": -444}, "vibrational_entropy_J_per_K_mol_atoms": {"50 K": 5.1, "100 K": 14.6, "200 K": 28.9, "298 K": 38.2, "600 K": 55.3, "1000 K": 67.9}, "isochoric_heat_capacity_J_per_K_mol_atoms": {"50 K": 9.3, "100 K": 17.8, "200 K": 22.7, "298 K": 23.9, "600 K": 24.7, "1000 K": 24.8}, "isochoric_specific_heat_at_298_K_J_per_g_K": 0.315, "mean_on_site_force_constant_N_per_m": {"Ge": 100, "Se": 100}, "rms_displacement_along_one_axis_at_298_K_Å": {"Ge": 0.134, "Se": 0.131}, "rms_displacement_along_one_axis_at_0_K_Å": {"Ge": 0.047, "Se": 0.045}, "rms_displacement_by_axis_at_298_K_Å": {"Ge": {"c": 0.18, "perpendicular to c": 0.103}, "Se": {"c": 0.18, "perpendicular to c": 0.096}}}, "measured": ["Measured on GeSe (Pnma): heat capacity 49.9 J/(mol K) (298 K).", "Measured on GeSe (Pnma): heat capacity 49.88 J/(mol K) (298.15 K).", "Measured: highest zone-centre phonon 269 cm⁻¹ (gamma, hexagonal layered, Raman spectroscopy).", "Measured on GeSe (Pnma): standard entropy 78.241 J/(mol K) (298 K).", "Measured on GeSe (Pnma): standard entropy 78.2 J/(mol K) (298 K)."], "ground_state": {"method": "r²SCAN+rVV10", "program": "dft", "energy_above_hull_meV_per_atom": 0, "magnetic_order": "none"}, "notes_on_the_results": {"notes": ["With so small a gap the electrons are smeared by 0.15 eV, as a metal's are, which can put some of them across it.", "The zone's boundary is listed only where a wave doubles the cell. The softest mode there has 51% of its kinetic energy on Se and 49% on Ge, and moves the atoms mostly perpendicular to c.", "The displacements are rough, since they rest on long waves that slide layers, chains or molecules past one another.", "It's calculated as a metal, without LO–TO splitting, so if the real crystal has a gap, the top of each band of modes may be too low.", "The remaining notes are on the crystal's structure and ground state.", "In r²SCAN+rVV10, a gap as narrow as this crystal's is often half the real one, or less."]}, "run_times": {"this_property": ["r²SCAN+rVV10 single point (8 atoms, 768 k-points): 40 s on 4 vCPUs (AMD EPYC).", "r²SCAN+rVV10 single point, 33 runs: from 29 s (8 atoms, 2,400 k-points) to 3.6 min (16 atoms, 1,200 k-points) on 16 vCPUs (AMD EPYC), summing to 52 min.", "phonopy, phonon spectrum and thermal properties from given force constants (8 atoms): 1 s on 4 vCPUs (Intel Xeon).", "phonopy, phonon density of states from given force constants (8 atoms): 2 s on 4 vCPUs (Intel Xeon).", "phonopy, phonon dispersion from given force constants (8 atoms): 1 s on 4 vCPUs (Intel Xeon).", "Together these used 14 vCPU-hours."]}}